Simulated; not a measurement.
{"film": "amorphous In–Ga–Zn oxide (In:Ga:Zn = 1:1:2)", "defect": "one H in an oxygen vacancy", "method": "Plane-wave PAW DFT in VASP 6.6.1, with the potentials In_d, Ga_d_GW, Zn, O and H, at 450 eV, in a periodic amorphous cell of about 72 metal atoms, made self-consistent at the one k-point (¼, ¼, ¼). Each run begins with a rough one in PBEsol, which in a charged cell gives a BRMIX warning, as it starts from neutral atoms. Every run is a single point at a structure that r²SCAN relaxed in our DFT code, in a cell that a learned potential had quenched. A defect's structure is a minimum from a search about one site. It needn't be the lowest there, nor its charge the stable one. The cell has one defect for about 100 O, and a uniform background cancels any charge. Its O are matched to the perfect film's by the least movement, which also names any vacant site, and a distance from the defect is from the nearest of that site and its H. r²SCAN and LAK are meta-GGAs, and HSE06 is a screened hybrid. A quadrupole coupling, as NMR sees it, is C_Q = eQV_zz/h, where V_zz is the largest principal value in size of the electric field gradient at the nucleus, with the atoms at rest and no spin. η is that tensor's asymmetry, from 0 to 1, and near 1 the sign of C_Q means little. Q is 2.85783 for ²H, −25.58 for ¹⁷O, 772 for ¹¹⁵In, 107 for ⁷¹Ga and 122 for ⁶⁷Zn, in mb (Pyykkö, Mol. Phys. 116, 1328, 2018), the last good to 8%. The cores are frozen, so their polarisation is left out. The atoms described are any H, any hydroxyl's O, the nearest metal to any H on metal and, where electrons are trapped, the nearby metal or pair of metals whose spheres gain most s electrons in r²SCAN. Beside an H, those must also match the metals that hold the electrons in our DFT code. If that leaves no O or no metal, the most changed one is added, which is that within 4 Å whose 1s level the defect moves most, up or down. In, Ga and Zn count as bonded to O within 2.65, 2.35 and 2.5 Å, and to H within 2.45, 2.2 and 2.25, and H to O within 1.3.", "film's_making": "The film is modelled by 8 cubic, periodic and stoichiometric cells of 162 atoms, with no surface and no hydrogen of their own. A learned potential cooled each from a melt, at 30 K/ps from 1,900 to 700 K, at no pressure. Most compositions were cooled more slowly, but those like this one then tend to crystallise. r²SCAN relaxed the cells to zero pressure, though a cube keeps a shear stress of about 1 GPa, and aged them: it put a vacancy (neutral, and +2) or a proton at each O, or a hydride beside each metal atom, relaxed, undid that and relaxed again, and kept any form that was over 0.04 eV lower with no O–O or metal–metal bond. A wider search can still find lower ones. A sputtered or ALD film isn't made so, and its structure may differ.", "known_errors": "Against PySCF's r²SCAN with all electrons in 11 small molecules, the gradients at In, Ga and Zn were on average 10 to 12% too small with the usual potentials, and 2 to 4% with semicore ones, which free the next s and p shells. With either they were about 4% too small at O, and 3% too large at H. In four cells of amorphous InGaZnO₄, semicore potentials raised In's by 10%, Ga's by 9% and Zn's by 4%. No value here is corrected for that. In five defects' cells with the usual potentials, a cutoff of 600 eV or four k-points moved an element's in r²SCAN by under 1% on average. No larger cell was tried, and no second code has repeated a film.", "lab_check": "Against seven measured couplings of Zn, Ga and O in crystalline oxides and hydroxides, r²SCAN's median miss was 20%, which misses our bar of 15%, LAK's 20% and HSE06's 18%. r²SCAN's were 20 to 26% too small at three Ga, 43% at the one Zn, and up to 17% too large at three O. With semicore potentials, which we tried afterwards, its median miss was 18%. We found none at In or H, or in a film.", "series": "Quadrupole couplings: single H atoms in oxygen vacancies in amorphous In–Ga–Zn oxide (In:Ga:Zn = 1:1:2)", "cell": {"name": "cell 7, site 139", "atoms_with_no_defect": "In18 Ga18 Zn36 O90", "side_Å": 12.91, "film's_density_g/cm³": 5.67}, "charge": "+1", "hydrogen_is": "H on metal", "metals_about_the_vacant_site_in_the_perfect_film": "GaZn3", "atoms_within_4_Å_of_the_defect_or_described_below,_by_their_numbers_in_this_cell,_xyz_in_Å": "the vacant site: -0.04 0.15 0.26; H 161: 0.00 0.00 0.00; Zn 54: 1.59 0.12 -0.55; Zn 65: -1.40 0.48 -0.87; Zn 69: -0.28 1.70 1.76; O 78: -1.27 2.26 0.15; Ga 34: -0.80 -1.82 1.90; O 98: 0.90 -1.41 2.41; O 110: -0.43 -2.79 0.32; O 94: 1.80 -1.52 -1.66; O 113: 1.56 1.88 -1.61; O 95: -2.32 -0.87 1.86; O 114: -2.75 -0.91 -0.95; O 126: 1.14 2.81 1.20; O 144: 3.09 0.21 0.66; Zn 64: 0.28 -2.77 -1.49; O 117: -1.48 1.30 -2.59; Zn 40: 0.43 3.30 -0.55; O 119: -0.70 0.87 3.42; Zn 56: 0.35 1.48 -3.17; Ga 20: -3.34 -1.75 0.57; Ga 26: -3.02 2.80 0.42", "nuclei": [{"nucleus": "²H of atom 161", "is": "an H on metal", "neighbours_(and_how_many_O_each_metal_has)": "Zn at 1.69 Å (3 O), Zn at 1.72 Å (3 O); nearest O at 2.60 and 2.84 Å", "C_Q_MHz": {"r²SCAN": 0.054, "LAK": 0.056, "HSE06": 0.057}, "η": {"r²SCAN": 0.39, "LAK": 0.4, "HSE06": 0.4}}, {"nucleus": "¹⁷O of atom 95", "is": "the most changed O within 4 Å", "neighbours_(and_how_many_O_each_metal_has)": "Ga at 1.80 Å (4 O), Ga at 1.87 Å (4 O), In at 2.13 Å (6 O)", "from_the_defect_Å": 2.96, "in_the_perfect_film": "Ga at 1.84 Å (4 O), Ga at 1.85 Å (4 O), In at 2.11 Å (6 O)", "moved_from_there_Å": 0.15, "in_the_perfect_film_in_r²SCAN": {"C_Q_MHz": 5.92, "η": 0.36}, "C_Q_MHz": {"r²SCAN": 5.54, "LAK": 5.19, "HSE06": 5.74}, "η": {"r²SCAN": 0.46, "LAK": 0.49, "HSE06": 0.44}}, {"nucleus": "⁶⁷Zn of atom 54", "is": "the nearest metal to an H on metal", "neighbours": "O at 1.92, 2.00 and 2.05 Å; H at 1.69 Å; nearest metal Zn at 3.03 Å", "from_the_defect_Å": 1.69, "in_the_perfect_film": "O at 1.93, 1.95, 2.00 and 2.04 Å; nearest metal Ga at 3.14 Å", "moved_from_there_Å": 0.12, "in_the_perfect_film_in_r²SCAN": {"C_Q_MHz": -9.7, "η": 0.86}, "C_Q_MHz": {"r²SCAN": 12.8, "LAK": 13.0, "HSE06": -13.3}, "η": {"r²SCAN": 0.98, "LAK": 0.99, "HSE06": 0.97}}], "other_atoms_within_4_Å": {"columns": "the atom (and its neighbours), its distance from the defect in Å, C_Q in MHz in the perfect film in r²SCAN, the same here in r²SCAN, LAK and HSE06, and η here in r²SCAN", "rows": ["Zn 65 (3 O and 1 H, was 4 O) 1.72 30.9 24.9 25.4 25.4 0.11", "Zn 69 (3 O, was 4 O) 2.17 21.6 45.2 45.9 46.0 0.50", "O 78 (GaZn3) 2.45 -2.51 -1.90 -1.73 -2.07 0.48", "Ga 34 (4 O) 2.67 -9.9 -24.2 -24.3 -25.4 0.56", "O 98 (InGaZn) 2.82 4.42 3.86 3.65 4.00 0.53", "O 110 (In2GaZn) 2.84 2.68 -3.34 -3.18 -3.36 0.49", "O 94 (In2Zn2) 2.88 1.77 1.62 1.48 1.70 0.30", "O 113 (GaZn3) 2.93 -2.21 -2.22 -2.12 -2.37 0.60", "O 114 (InGaZn) 3.05 3.98 4.05 3.68 4.22 0.31", "O 126 (GaZn2) 3.06 4.83 4.58 4.21 4.77 0.33", "O 144 (GaZn2) 3.16 5.19 5.39 4.98 5.57 0.13", "Zn 64 (4 O) 3.16 19.2 21.3 21.8 21.7 0.57", "O 117 (Zn3, was InZn3) 3.26 1.77 1.68 1.46 1.85 0.67", "Zn 40 (4 O) 3.28 -22.3 -22.2 -22.6 -23.1 0.54", "O 119 (InGaZn2) 3.30 2.70 2.87 2.76 2.92 0.36", "Zn 56 (4 O) 3.52 10.1 -10.6 -10.7 -10.9 0.95", "Ga 20 (4 O) 3.81 20.7 -18.7 -18.5 -19.5 0.90", "Ga 26 (4 O) 3.99 13.7 -12.3 -12.3 -12.9 0.98"]}, "run_times": ["r²SCAN ground state, with core levels and field gradients, in VASP, 2 runs (162 atoms): 710 to 833 s each on 16 vCPUs (AMD EPYC, Intel Xeon).", "LAK ground state, with core levels and field gradients, in VASP (162 atoms): 1,038 s on 16 vCPUs (AMD EPYC).", "HSE06 ground state, with core levels and field gradients, in VASP (162 atoms): 2,234 s on 16 vCPUs (AMD EPYC)."]}